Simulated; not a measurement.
{"series": "Added H atoms in amorphous In–Ti oxide (In:Ti = 5:1)", "what_changes": "the site", "about": "These values are gathered from the members' own records, and the series may have further members that aren't given here. A pair of members is compared in the methods that have both. The methods disagree on it if two put it in opposite orders, each by more than any stated margin, and it's otherwise too close to tell if one is within that margin. Signs are counted likewise. A percentage is null where the mean size is within the margin. Agreement between methods doesn't show that they're right.", "quantities": [{"quantity": "the level (+1/−1) from the conduction edge, in eV", "methods_and_checks": ["Plane-wave PAW DFT, in periodic amorphous cells of 52 to 72 metal atoms that a learned potential quenched and r²SCAN relaxed. r²SCAN found the structures, and the hybrids are single points there. DD-PBE0 has 1/ε∞ of exact exchange, and HISS is a double range-separated hybrid. \"HSE06, relaxed\" is no single point, but has each structure converged again in HSE06. At each charge DFT relaxed starting structures about the site, and for a full shell that stayed there a learned potential proposed more. The lowest form at the site was taken, which needn't be the lowest in the cell. Where hops were searched, it then settled, step by step, into any lower minimum that it reaches with its electrons kept, either over less than 0.2 eV or, if that minimum is no hop away, by a way no higher than its lowest hop. Values are for the settled form unless they say otherwise. No search was made for single electrons on one or two Ti ions, which r²SCAN may not hold. H was searched throughout one sphere, of radius 3.5 Å about an O, so its forms lie at different places. At +1 it's a hydroxyl. At −1 it was searched as H⁻ on metal, and separately as a hydroxyl beside two electrons that metals trap within 4.2 Å of the H, and a level takes the lower of those in each method unless it says otherwise. That second search mostly began by drawing two metals together as the O between them made way, or by making room for a lone pair on any Sn, Sb or Ge. It had no learned potential, hops or settling, so how fast its form arises is unknown, and charge 0 wasn't started from it. A formation energy has the Fermi level at the conduction edge, counts O from ½O₂ and H from ½H₂ at rest, and has Kumagai and Oba's correction for a charge's images. A level (q/q′) is the Fermi level at which those charges tie. Levels are counted from the same method's conduction edge in the perfect cell, with its atoms at rest, so a negative one is in the gap and a positive one in the band. A site that has no such form, as one that traps nothing, has no value. A random sample of defects was repeated, across some tens of amorphous oxides of In or Sn with various other cations. From each method's conduction edge, 136 levels lay on average 0.53 eV higher in r²SCAN than in the RPA with G₀W₀'s edge, and 0.38 higher in HSE06 (20 and 14% of G₀W₀'s gap). DD-PBE0's and HISS's differed from the RPA's by 2 and 4% of it (root mean squares), though their gaps are 19 and 23% wider. None of those was a one-electron level, or that of a hydroxyl's own search. Shallow forms may ionise in a larger cell. Nothing that this method gives for defects in this film has been checked against measurements. Against six measured amorphous oxides with Sn or Mg, HSE06's gaps were on average 31% too narrow, and HISS's and DD-PBE0's 12 and 15% off (root mean squares). What follows is of the same method in oxides of In, Ga and Zn alone. We found no measured thermodynamic level or formation energy of this defect in an amorphous film, so those and their trends with composition are unchecked. r²SCAN and HSE06 make H a shallow donor in crystalline ZnO, In₂O₃ and β-Ga₂O₃, as H or muonium is observed to be, while DD-PBE0 and HISS put its (+1/−1) level 0.3 eV under β-Ga₂O₃'s conduction edge. In dense amorphous InGaZnO₄ each method makes the lowest H⁺ stabler than the lowest H⁻ up to the conduction edge, in all eight cells, and in HSE06 no neutral atom was stable at any of 58 sites, as measured carriers and muons imply. A hydroxyl beside two trapped electrons, which was searched after that check, is stabler than the cell's lowest H⁺ at the edge in one of them in DD-PBE0 and HISS, and in none in r²SCAN or HSE06. With no bar set, H⁻'s filled level there (at the 50 or so sites where it stood out from the valence band) was on average 27% shallower in HSE06 than a measured state that grows with H but may be OH's, and 3 to 6% deeper in HISS and DD-PBE0. Five of hydrogen's harmonic wavenumbers in crystalline ZnO and In₂O₃ were 5.3% from measured ones in r²SCAN (root mean square, with the stretches' anharmonicity taken out), which just misses our bar of 5%. HSE06's gap of amorphous InGaZnO₄ is 21% under measured ones, and DD-PBE0's and HISS's are 8 to 9% over."], "members": [{"member": "cell 1, site 154", "r²SCAN": 0.34, "HSE06": 0.32, "DD-PBE0": 0.01, "HISS": 0.18, "HSE06, relaxed": 0.28}, {"member": "cell 1, site 86", "r²SCAN": 0.77, "HSE06": 0.53, "DD-PBE0": 0.24, "HISS": 0.19, "HSE06, relaxed": 0.48}, {"member": "cell 1, site 99", "r²SCAN": 0.35, "HSE06": 0.17, "DD-PBE0": -0.12, "HISS": -0.15, "HSE06, relaxed": 0.16}, {"member": "cell 2, site 141", "note": "Its trapped form is shallow in r²SCAN.", "r²SCAN": 0.96, "HSE06": 0.83, "DD-PBE0": 0.55, "HSE06, relaxed": 0.81}, {"member": "cell 2, site 64", "r²SCAN": 0.63, "HSE06": 0.5, "DD-PBE0": 0.21, "HISS": 0.29, "HSE06, relaxed": 0.48}, {"member": "cell 2, site 94", "r²SCAN": 0.68, "HSE06": 0.45, "DD-PBE0": 0.16, "HISS": 0.1}, {"member": "cell 3, site 111", "r²SCAN": 0.55, "HSE06": 0.42, "DD-PBE0": 0.13, "HISS": 0.16, "HSE06, relaxed": 0.39}, {"member": "cell 3, site 118", "r²SCAN": 0.49, "HSE06": 0.36, "DD-PBE0": 0.06, "HISS": 0.09, "HSE06, relaxed": 0.32}, {"member": "cell 3, site 128", "r²SCAN": 0.61, "HSE06": 0.5, "DD-PBE0": 0.21, "HISS": 0.24, "HSE06, relaxed": 0.48}, {"member": "cell 4, site 104", "note": "Its trapped form is shallow in r²SCAN.", "r²SCAN": 1.19, "HSE06": 1.03, "DD-PBE0": 0.76, "HISS": 0.87, "HSE06, relaxed": 0.99}, {"member": "cell 4, site 81", "r²SCAN": 0.7, "HSE06": 0.56, "DD-PBE0": 0.27, "HISS": 0.22, "HSE06, relaxed": 0.53}, {"member": "cell 4, site 86", "r²SCAN": 0.44, "HSE06": 0.38, "DD-PBE0": 0.08, "HISS": 0.21, "HSE06, relaxed": 0.35}, {"member": "cell 5, site 75", "r²SCAN": 0.5, "HSE06": 0.38, "DD-PBE0": 0.09, "HISS": 0.11, "HSE06, relaxed": 0.35}, {"member": "cell 5, site 77", "r²SCAN": 0.55, "HSE06": 0.44, "DD-PBE0": 0.15, "HISS": 0.19, "HSE06, relaxed": 0.41}, {"member": "cell 5, site 91", "DD-PBE0": 0.51, "HISS": 0.45, "HSE06, relaxed": 0.75}, {"member": "cell 6, site 62", "r²SCAN": 0.52, "HSE06": 0.36, "DD-PBE0": 0.07, "HISS": 0.04}, {"member": "cell 6, site 74", "r²SCAN": 0.99, "HSE06": 0.78, "DD-PBE0": 0.51, "HISS": 0.35, "HSE06, relaxed": 0.74}, {"member": "cell 6, site 84", "r²SCAN": 0.85, "HSE06": 0.76, "DD-PBE0": 0.47, "HISS": 0.51, "HSE06, relaxed": 0.74}]}, {"quantity": "the level (+1/−1) from the conduction edge once each charge has made the most downhill of its lowest few hops, if any, in eV", "methods_and_checks": ["Plane-wave PAW DFT, in periodic amorphous cells of 52 to 72 metal atoms that a learned potential quenched and r²SCAN relaxed. r²SCAN found the structures, and the hybrids are single points there. DD-PBE0 has 1/ε∞ of exact exchange, and HISS is a double range-separated hybrid. \"HSE06, relaxed\" is no single point, but has each structure converged again in HSE06. At each charge DFT relaxed starting structures about the site, and for a full shell that stayed there a learned potential proposed more. The lowest form at the site was taken, which needn't be the lowest in the cell. Where hops were searched, it then settled, step by step, into any lower minimum that it reaches with its electrons kept, either over less than 0.2 eV or, if that minimum is no hop away, by a way no higher than its lowest hop. Values are for the settled form unless they say otherwise. No search was made for single electrons on one or two Ti ions, which r²SCAN may not hold. H was searched throughout one sphere, of radius 3.5 Å about an O, so its forms lie at different places. At +1 it's a hydroxyl. At −1 it was searched as H⁻ on metal, and separately as a hydroxyl beside two electrons that metals trap within 4.2 Å of the H, and a level takes the lower of those in each method unless it says otherwise. That second search mostly began by drawing two metals together as the O between them made way, or by making room for a lone pair on any Sn, Sb or Ge. It had no learned potential, hops or settling, so how fast its form arises is unknown, and charge 0 wasn't started from it. A formation energy has the Fermi level at the conduction edge, counts O from ½O₂ and H from ½H₂ at rest, and has Kumagai and Oba's correction for a charge's images. A level (q/q′) is the Fermi level at which those charges tie. Levels are counted from the same method's conduction edge in the perfect cell, with its atoms at rest, so a negative one is in the gap and a positive one in the band. A site that has no such form, as one that traps nothing, has no value. A random sample of defects was repeated, across some tens of amorphous oxides of In or Sn with various other cations. From each method's conduction edge, 136 levels lay on average 0.53 eV higher in r²SCAN than in the RPA with G₀W₀'s edge, and 0.38 higher in HSE06 (20 and 14% of G₀W₀'s gap). DD-PBE0's and HISS's differed from the RPA's by 2 and 4% of it (root mean squares), though their gaps are 19 and 23% wider. None of those was a one-electron level, or that of a hydroxyl's own search. Shallow forms may ionise in a larger cell. Nothing that this method gives for defects in this film has been checked against measurements. Against six measured amorphous oxides with Sn or Mg, HSE06's gaps were on average 31% too narrow, and HISS's and DD-PBE0's 12 and 15% off (root mean squares). What follows is of the same method in oxides of In, Ga and Zn alone. We found no measured thermodynamic level or formation energy of this defect in an amorphous film, so those and their trends with composition are unchecked. r²SCAN and HSE06 make H a shallow donor in crystalline ZnO, In₂O₃ and β-Ga₂O₃, as H or muonium is observed to be, while DD-PBE0 and HISS put its (+1/−1) level 0.3 eV under β-Ga₂O₃'s conduction edge. In dense amorphous InGaZnO₄ each method makes the lowest H⁺ stabler than the lowest H⁻ up to the conduction edge, in all eight cells, and in HSE06 no neutral atom was stable at any of 58 sites, as measured carriers and muons imply. A hydroxyl beside two trapped electrons, which was searched after that check, is stabler than the cell's lowest H⁺ at the edge in one of them in DD-PBE0 and HISS, and in none in r²SCAN or HSE06. With no bar set, H⁻'s filled level there (at the 50 or so sites where it stood out from the valence band) was on average 27% shallower in HSE06 than a measured state that grows with H but may be OH's, and 3 to 6% deeper in HISS and DD-PBE0. Five of hydrogen's harmonic wavenumbers in crystalline ZnO and In₂O₃ were 5.3% from measured ones in r²SCAN (root mean square, with the stretches' anharmonicity taken out), which just misses our bar of 5%. HSE06's gap of amorphous InGaZnO₄ is 21% under measured ones, and DD-PBE0's and HISS's are 8 to 9% over."], "members": [{"member": "cell 1, site 154", "r²SCAN": 0.34, "HSE06": 0.32, "DD-PBE0": 0.01, "HISS": 0.18, "HSE06, relaxed": 0.28}, {"member": "cell 1, site 86", "HSE06": 0.65, "DD-PBE0": 0.37, "HSE06, relaxed": 0.61}, {"member": "cell 1, site 99", "r²SCAN": 0.35, "HSE06": 0.17, "DD-PBE0": -0.12, "HISS": -0.15, "HSE06, relaxed": 0.16}, {"member": "cell 2, site 141", "note": "Its trapped form is shallow in r²SCAN.", "r²SCAN": 0.96, "HSE06": 0.83, "DD-PBE0": 0.55, "HSE06, relaxed": 0.81}, {"member": "cell 2, site 64", "r²SCAN": 0.63, "HSE06": 0.5, "DD-PBE0": 0.21, "HISS": 0.29, "HSE06, relaxed": 0.48}, {"member": "cell 2, site 94", "r²SCAN": 0.68, "HSE06": 0.45, "DD-PBE0": 0.16, "HISS": 0.1}, {"member": "cell 3, site 111", "r²SCAN": 0.55, "HSE06": 0.42, "DD-PBE0": 0.13, "HISS": 0.16, "HSE06, relaxed": 0.39}, {"member": "cell 3, site 118", "r²SCAN": 0.52, "HSE06": 0.36, "DD-PBE0": 0.07, "HISS": 0.1}, {"member": "cell 3, site 128", "r²SCAN": 0.61, "HSE06": 0.5, "DD-PBE0": 0.21, "HISS": 0.24, "HSE06, relaxed": 0.48}, {"member": "cell 4, site 104", "note": "Its trapped form is shallow in r²SCAN.", "r²SCAN": 1.16, "DD-PBE0": 0.69, "HSE06, relaxed": 0.94}, {"member": "cell 4, site 81", "r²SCAN": 0.84, "HSE06": 0.7, "DD-PBE0": 0.41, "HISS": 0.38, "HSE06, relaxed": 0.68}, {"member": "cell 4, site 86", "r²SCAN": 0.44, "HSE06": 0.38, "DD-PBE0": 0.08, "HISS": 0.21, "HSE06, relaxed": 0.35}, {"member": "cell 5, site 75", "r²SCAN": 0.5, "HSE06": 0.38, "DD-PBE0": 0.09, "HISS": 0.11, "HSE06, relaxed": 0.35}, {"member": "cell 5, site 77", "r²SCAN": 0.55, "HSE06": 0.44, "DD-PBE0": 0.15, "HISS": 0.19, "HSE06, relaxed": 0.41}, {"member": "cell 5, site 91", "r²SCAN": 0.77, "HSE06": 0.69, "DD-PBE0": 0.39, "HISS": 0.46, "HSE06, relaxed": 0.63}, {"member": "cell 6, site 62", "r²SCAN": 0.52, "HSE06": 0.36, "DD-PBE0": 0.07, "HISS": 0.04}, {"member": "cell 6, site 74", "r²SCAN": 0.99, "HSE06": 0.78, "DD-PBE0": 0.51, "HISS": 0.35, "HSE06, relaxed": 0.74}, {"member": "cell 6, site 84", "r²SCAN": 0.85, "HSE06": 0.76, "DD-PBE0": 0.47, "HISS": 0.51, "HSE06, relaxed": 0.74}]}, {"quantity": "the formation energy at charge +1, in eV", "methods_and_checks": ["Plane-wave PAW DFT, in periodic amorphous cells of 52 to 72 metal atoms that a learned potential quenched and r²SCAN relaxed. r²SCAN found the structures, and the hybrids are single points there. DD-PBE0 has 1/ε∞ of exact exchange, and HISS is a double range-separated hybrid. \"HSE06, relaxed\" is no single point, but has each structure converged again in HSE06. At each charge DFT relaxed starting structures about the site, and for a full shell that stayed there a learned potential proposed more. The lowest form at the site was taken, which needn't be the lowest in the cell. Where hops were searched, it then settled, step by step, into any lower minimum that it reaches with its electrons kept, either over less than 0.2 eV or, if that minimum is no hop away, by a way no higher than its lowest hop. Values are for the settled form unless they say otherwise. No search was made for single electrons on one or two Ti ions, which r²SCAN may not hold. H was searched throughout one sphere, of radius 3.5 Å about an O, so its forms lie at different places. At +1 it's a hydroxyl. At −1 it was searched as H⁻ on metal, and separately as a hydroxyl beside two electrons that metals trap within 4.2 Å of the H, and a level takes the lower of those in each method unless it says otherwise. That second search mostly began by drawing two metals together as the O between them made way, or by making room for a lone pair on any Sn, Sb or Ge. It had no learned potential, hops or settling, so how fast its form arises is unknown, and charge 0 wasn't started from it. A formation energy has the Fermi level at the conduction edge, counts O from ½O₂ and H from ½H₂ at rest, and has Kumagai and Oba's correction for a charge's images. A level (q/q′) is the Fermi level at which those charges tie. Levels are counted from the same method's conduction edge in the perfect cell, with its atoms at rest, so a negative one is in the gap and a positive one in the band. A site that has no such form, as one that traps nothing, has no value. A random sample of defects was repeated, across some tens of amorphous oxides of In or Sn with various other cations. From each method's conduction edge, 136 levels lay on average 0.53 eV higher in r²SCAN than in the RPA with G₀W₀'s edge, and 0.38 higher in HSE06 (20 and 14% of G₀W₀'s gap). DD-PBE0's and HISS's differed from the RPA's by 2 and 4% of it (root mean squares), though their gaps are 19 and 23% wider. None of those was a one-electron level, or that of a hydroxyl's own search. Shallow forms may ionise in a larger cell. Nothing that this method gives for defects in this film has been checked against measurements. Against six measured amorphous oxides with Sn or Mg, HSE06's gaps were on average 31% too narrow, and HISS's and DD-PBE0's 12 and 15% off (root mean squares). What follows is of the same method in oxides of In, Ga and Zn alone. We found no measured thermodynamic level or formation energy of this defect in an amorphous film, so those and their trends with composition are unchecked. r²SCAN and HSE06 make H a shallow donor in crystalline ZnO, In₂O₃ and β-Ga₂O₃, as H or muonium is observed to be, while DD-PBE0 and HISS put its (+1/−1) level 0.3 eV under β-Ga₂O₃'s conduction edge. In dense amorphous InGaZnO₄ each method makes the lowest H⁺ stabler than the lowest H⁻ up to the conduction edge, in all eight cells, and in HSE06 no neutral atom was stable at any of 58 sites, as measured carriers and muons imply. A hydroxyl beside two trapped electrons, which was searched after that check, is stabler than the cell's lowest H⁺ at the edge in one of them in DD-PBE0 and HISS, and in none in r²SCAN or HSE06. With no bar set, H⁻'s filled level there (at the 50 or so sites where it stood out from the valence band) was on average 27% shallower in HSE06 than a measured state that grows with H but may be OH's, and 3 to 6% deeper in HISS and DD-PBE0. Five of hydrogen's harmonic wavenumbers in crystalline ZnO and In₂O₃ were 5.3% from measured ones in r²SCAN (root mean square, with the stretches' anharmonicity taken out), which just misses our bar of 5%. HSE06's gap of amorphous InGaZnO₄ is 21% under measured ones, and DD-PBE0's and HISS's are 8 to 9% over."], "members": [{"member": "cell 1, site 154", "note": "Its own metals are In3."}, {"member": "cell 1, site 86", "note": "Its own metals are In3.", "r²SCAN": -0.74, "HSE06": -0.66, "DD-PBE0": -0.37, "HISS": -0.38}, {"member": "cell 1, site 99", "note": "Its own metals are In3.", "r²SCAN": -0.93, "HSE06": -0.84, "DD-PBE0": -0.55, "HISS": -0.49, "HSE06, relaxed": -0.85}, {"member": "cell 2, site 141", "note": "Its own metals are In3.", "r²SCAN": -1.32, "HSE06": -1.32, "HISS": -1.11, "HSE06, relaxed": -1.33}, {"member": "cell 2, site 64", "note": "Its own metals are In2Ti.", "r²SCAN": -0.67, "HSE06": -0.55, "DD-PBE0": -0.26, "HISS": -0.27, "HSE06, relaxed": -0.53}, {"member": "cell 2, site 94", "note": "Its own metals are In3.", "r²SCAN": -0.96, "HSE06": -0.82, "DD-PBE0": -0.53, "HISS": -0.52, "HSE06, relaxed": -0.78}, {"member": "cell 3, site 111", "note": "Its own metals are In3.", "r²SCAN": -0.72, "HSE06": -0.63, "DD-PBE0": -0.34, "HISS": -0.32, "HSE06, relaxed": -0.6}, {"member": "cell 3, site 118", "note": "Its own metals are InTi2.", "r²SCAN": -0.5, "HSE06": -0.45, "DD-PBE0": -0.16, "HISS": -0.17, "HSE06, relaxed": -0.42}, {"member": "cell 3, site 128", "note": "Its own metals are InTi.", "r²SCAN": -1.1, "HSE06": -1.05, "DD-PBE0": -0.77, "HISS": -0.76, "HSE06, relaxed": -1.04}, {"member": "cell 4, site 104", "note": "Its own metals are In3.", "r²SCAN": -1.14}, {"member": "cell 4, site 81", "note": "Its own metals are In3.", "r²SCAN": -0.17, "HSE06": -0.08, "DD-PBE0": 0.21, "HISS": 0.25, "HSE06, relaxed": -0.02}, {"member": "cell 4, site 86", "note": "Its own metals are In3.", "r²SCAN": -0.66, "HSE06": -0.54, "DD-PBE0": -0.26, "HISS": -0.22, "HSE06, relaxed": -0.49}, {"member": "cell 5, site 75", "note": "Its own metals are In3.", "r²SCAN": -0.56, "HSE06": -0.46, "DD-PBE0": -0.17, "HISS": -0.16, "HSE06, relaxed": -0.43}, {"member": "cell 5, site 77", "note": "Its own metals are In2.", "HSE06": -0.76, "DD-PBE0": -0.48, "HISS": -0.47, "HSE06, relaxed": -0.71}, {"member": "cell 5, site 91", "note": "Its own metals are In2.", "HSE06": -0.77, "DD-PBE0": -0.48, "HISS": -0.48, "HSE06, relaxed": -0.71}, {"member": "cell 6, site 62", "note": "Its own metals are InTi.", "r²SCAN": -1.0, "HSE06": -0.87, "DD-PBE0": -0.59, "HISS": -0.54}, {"member": "cell 6, site 74", "note": "Its own metals are In3.", "r²SCAN": -1.07, "HSE06": -0.9, "HISS": -0.5, "HSE06, relaxed": -0.86}, {"member": "cell 6, site 84", "note": "Its own metals are In2Ti.", "r²SCAN": -0.87, "HSE06": -0.85, "DD-PBE0": -0.56, "HISS": -0.58, "HSE06, relaxed": -0.84}]}, {"quantity": "the formation energy at charge −1, in eV", "methods_and_checks": ["Plane-wave PAW DFT, in periodic amorphous cells of 52 to 72 metal atoms that a learned potential quenched and r²SCAN relaxed. r²SCAN found the structures, and the hybrids are single points there. DD-PBE0 has 1/ε∞ of exact exchange, and HISS is a double range-separated hybrid. \"HSE06, relaxed\" is no single point, but has each structure converged again in HSE06. At each charge DFT relaxed starting structures about the site, and for a full shell that stayed there a learned potential proposed more. The lowest form at the site was taken, which needn't be the lowest in the cell. Where hops were searched, it then settled, step by step, into any lower minimum that it reaches with its electrons kept, either over less than 0.2 eV or, if that minimum is no hop away, by a way no higher than its lowest hop. Values are for the settled form unless they say otherwise. No search was made for single electrons on one or two Ti ions, which r²SCAN may not hold. H was searched throughout one sphere, of radius 3.5 Å about an O, so its forms lie at different places. At +1 it's a hydroxyl. At −1 it was searched as H⁻ on metal, and separately as a hydroxyl beside two electrons that metals trap within 4.2 Å of the H, and a level takes the lower of those in each method unless it says otherwise. That second search mostly began by drawing two metals together as the O between them made way, or by making room for a lone pair on any Sn, Sb or Ge. It had no learned potential, hops or settling, so how fast its form arises is unknown, and charge 0 wasn't started from it. A formation energy has the Fermi level at the conduction edge, counts O from ½O₂ and H from ½H₂ at rest, and has Kumagai and Oba's correction for a charge's images. A level (q/q′) is the Fermi level at which those charges tie. Levels are counted from the same method's conduction edge in the perfect cell, with its atoms at rest, so a negative one is in the gap and a positive one in the band. A site that has no such form, as one that traps nothing, has no value. A random sample of defects was repeated, across some tens of amorphous oxides of In or Sn with various other cations. From each method's conduction edge, 136 levels lay on average 0.53 eV higher in r²SCAN than in the RPA with G₀W₀'s edge, and 0.38 higher in HSE06 (20 and 14% of G₀W₀'s gap). DD-PBE0's and HISS's differed from the RPA's by 2 and 4% of it (root mean squares), though their gaps are 19 and 23% wider. None of those was a one-electron level, or that of a hydroxyl's own search. Shallow forms may ionise in a larger cell. Nothing that this method gives for defects in this film has been checked against measurements. Against six measured amorphous oxides with Sn or Mg, HSE06's gaps were on average 31% too narrow, and HISS's and DD-PBE0's 12 and 15% off (root mean squares). What follows is of the same method in oxides of In, Ga and Zn alone. We found no measured thermodynamic level or formation energy of this defect in an amorphous film, so those and their trends with composition are unchecked. r²SCAN and HSE06 make H a shallow donor in crystalline ZnO, In₂O₃ and β-Ga₂O₃, as H or muonium is observed to be, while DD-PBE0 and HISS put its (+1/−1) level 0.3 eV under β-Ga₂O₃'s conduction edge. In dense amorphous InGaZnO₄ each method makes the lowest H⁺ stabler than the lowest H⁻ up to the conduction edge, in all eight cells, and in HSE06 no neutral atom was stable at any of 58 sites, as measured carriers and muons imply. A hydroxyl beside two trapped electrons, which was searched after that check, is stabler than the cell's lowest H⁺ at the edge in one of them in DD-PBE0 and HISS, and in none in r²SCAN or HSE06. With no bar set, H⁻'s filled level there (at the 50 or so sites where it stood out from the valence band) was on average 27% shallower in HSE06 than a measured state that grows with H but may be OH's, and 3 to 6% deeper in HISS and DD-PBE0. Five of hydrogen's harmonic wavenumbers in crystalline ZnO and In₂O₃ were 5.3% from measured ones in r²SCAN (root mean square, with the stretches' anharmonicity taken out), which just misses our bar of 5%. HSE06's gap of amorphous InGaZnO₄ is 21% under measured ones, and DD-PBE0's and HISS's are 8 to 9% over."], "members": [{"member": "cell 1, site 154", "r²SCAN": -0.35, "HSE06": -0.28, "DD-PBE0": -0.6, "HISS": -0.27}, {"member": "cell 1, site 86", "r²SCAN": 0.8, "HSE06": 0.39, "DD-PBE0": 0.11, "HISS": 0.01, "HSE06, relaxed": 0.34}, {"member": "cell 1, site 99", "r²SCAN": -0.24, "HSE06": -0.5, "DD-PBE0": -0.78, "HSE06, relaxed": -0.54}, {"member": "cell 2, site 141", "note": "Its trapped form is shallow in r²SCAN.", "r²SCAN": 0.61, "HSE06": 0.35, "DD-PBE0": 0.07, "HISS": 0.12, "HSE06, relaxed": 0.29}, {"member": "cell 2, site 64", "r²SCAN": 0.59, "HSE06": 0.44, "DD-PBE0": 0.15, "HISS": 0.32, "HSE06, relaxed": 0.43}, {"member": "cell 2, site 94", "r²SCAN": 0.4, "HSE06": 0.08, "DD-PBE0": -0.21, "HISS": -0.32}, {"member": "cell 3, site 111", "r²SCAN": 0.39, "HSE06": 0.21, "DD-PBE0": -0.08, "HISS": 0.01, "HSE06, relaxed": 0.17}, {"member": "cell 3, site 118", "r²SCAN": 0.48, "HSE06": 0.26, "DD-PBE0": -0.03, "HISS": 0.02, "HSE06, relaxed": 0.23}, {"member": "cell 3, site 128", "r²SCAN": 0.11, "HSE06": -0.06, "DD-PBE0": -0.35, "HISS": -0.28, "HSE06, relaxed": -0.08}, {"member": "cell 4, site 104", "note": "Its trapped form is shallow in r²SCAN.", "r²SCAN": 1.24, "HSE06": 1.05, "HISS": 0.95, "HSE06, relaxed": 1.01}, {"member": "cell 4, site 81", "r²SCAN": 1.22, "HSE06": 1.04, "DD-PBE0": 0.75, "HISS": 0.68, "HSE06, relaxed": 1.04}, {"member": "cell 4, site 86", "r²SCAN": 0.23, "HSE06": 0.22, "DD-PBE0": -0.09, "HISS": 0.21, "HSE06, relaxed": 0.21}, {"member": "cell 5, site 75", "r²SCAN": 0.44, "HSE06": 0.3, "DD-PBE0": 0.0, "HISS": 0.06, "HSE06, relaxed": 0.27}, {"member": "cell 5, site 77", "r²SCAN": 0.21, "HSE06": 0.12, "DD-PBE0": -0.18, "HISS": -0.09, "HSE06, relaxed": 0.11}, {"member": "cell 5, site 91", "r²SCAN": 0.92, "HSE06": 0.82, "DD-PBE0": 0.53, "HISS": 0.43, "HSE06, relaxed": 0.78}, {"member": "cell 6, site 62", "r²SCAN": 0.05, "HSE06": -0.16, "DD-PBE0": -0.45, "HISS": -0.47, "HSE06, relaxed": -0.17}, {"member": "cell 6, site 74", "r²SCAN": 0.9, "HSE06": 0.66, "DD-PBE0": 0.39, "HISS": 0.21, "HSE06, relaxed": 0.61}, {"member": "cell 6, site 84", "r²SCAN": 0.82, "HSE06": 0.67, "DD-PBE0": 0.38, "HISS": 0.45, "HSE06, relaxed": 0.64}]}, {"quantity": "the level (+1/−1) from the conduction edge with H⁻ alone at −1, in eV", "methods_and_checks": ["Plane-wave PAW DFT, in periodic amorphous cells of 52 to 72 metal atoms that a learned potential quenched and r²SCAN relaxed. r²SCAN found the structures, and the hybrids are single points there. DD-PBE0 has 1/ε∞ of exact exchange, and HISS is a double range-separated hybrid. \"HSE06, relaxed\" is no single point, but has each structure converged again in HSE06. At each charge DFT relaxed starting structures about the site, and for a full shell that stayed there a learned potential proposed more. The lowest form at the site was taken, which needn't be the lowest in the cell. Where hops were searched, it then settled, step by step, into any lower minimum that it reaches with its electrons kept, either over less than 0.2 eV or, if that minimum is no hop away, by a way no higher than its lowest hop. Values are for the settled form unless they say otherwise. No search was made for single electrons on one or two Ti ions, which r²SCAN may not hold. H was searched throughout one sphere, of radius 3.5 Å about an O, so its forms lie at different places. At +1 it's a hydroxyl. At −1 it was searched as H⁻ on metal, and separately as a hydroxyl beside two electrons that metals trap within 4.2 Å of the H, and a level takes the lower of those in each method unless it says otherwise. That second search mostly began by drawing two metals together as the O between them made way, or by making room for a lone pair on any Sn, Sb or Ge. It had no learned potential, hops or settling, so how fast its form arises is unknown, and charge 0 wasn't started from it. A formation energy has the Fermi level at the conduction edge, counts O from ½O₂ and H from ½H₂ at rest, and has Kumagai and Oba's correction for a charge's images. A level (q/q′) is the Fermi level at which those charges tie. Levels are counted from the same method's conduction edge in the perfect cell, with its atoms at rest, so a negative one is in the gap and a positive one in the band. A site that has no such form, as one that traps nothing, has no value. A random sample of defects was repeated, across some tens of amorphous oxides of In or Sn with various other cations. From each method's conduction edge, 136 levels lay on average 0.53 eV higher in r²SCAN than in the RPA with G₀W₀'s edge, and 0.38 higher in HSE06 (20 and 14% of G₀W₀'s gap). DD-PBE0's and HISS's differed from the RPA's by 2 and 4% of it (root mean squares), though their gaps are 19 and 23% wider. None of those was a one-electron level, or that of a hydroxyl's own search. Shallow forms may ionise in a larger cell. Nothing that this method gives for defects in this film has been checked against measurements. Against six measured amorphous oxides with Sn or Mg, HSE06's gaps were on average 31% too narrow, and HISS's and DD-PBE0's 12 and 15% off (root mean squares). What follows is of the same method in oxides of In, Ga and Zn alone. We found no measured thermodynamic level or formation energy of this defect in an amorphous film, so those and their trends with composition are unchecked. r²SCAN and HSE06 make H a shallow donor in crystalline ZnO, In₂O₃ and β-Ga₂O₃, as H or muonium is observed to be, while DD-PBE0 and HISS put its (+1/−1) level 0.3 eV under β-Ga₂O₃'s conduction edge. In dense amorphous InGaZnO₄ each method makes the lowest H⁺ stabler than the lowest H⁻ up to the conduction edge, in all eight cells, and in HSE06 no neutral atom was stable at any of 58 sites, as measured carriers and muons imply. A hydroxyl beside two trapped electrons, which was searched after that check, is stabler than the cell's lowest H⁺ at the edge in one of them in DD-PBE0 and HISS, and in none in r²SCAN or HSE06. With no bar set, H⁻'s filled level there (at the 50 or so sites where it stood out from the valence band) was on average 27% shallower in HSE06 than a measured state that grows with H but may be OH's, and 3 to 6% deeper in HISS and DD-PBE0. Five of hydrogen's harmonic wavenumbers in crystalline ZnO and In₂O₃ were 5.3% from measured ones in r²SCAN (root mean square, with the stretches' anharmonicity taken out), which just misses our bar of 5%. HSE06's gap of amorphous InGaZnO₄ is 21% under measured ones, and DD-PBE0's and HISS's are 8 to 9% over."], "members": [{"member": "cell 1, site 154", "r²SCAN": 0.88, "HSE06": 0.78, "DD-PBE0": 0.49, "HISS": 0.45, "HSE06, relaxed": 0.74}, {"member": "cell 1, site 86", "r²SCAN": 1.03, "HSE06": 0.87, "DD-PBE0": 0.58, "HISS": 0.49, "HSE06, relaxed": 0.82}, {"member": "cell 1, site 99", "r²SCAN": 1.11, "HSE06": 1.0, "DD-PBE0": 0.71, "HSE06, relaxed": 0.99}, {"member": "cell 2, site 141", "r²SCAN": 1.17, "HSE06": 1.03, "DD-PBE0": 0.74, "HISS": 0.69}, {"member": "cell 2, site 64", "r²SCAN": 1.11, "DD-PBE0": 0.68, "HISS": 0.65, "HSE06, relaxed": 0.92}, {"member": "cell 2, site 94", "r²SCAN": 1.3, "HSE06": 1.12, "DD-PBE0": 0.84, "HISS": 0.75, "HSE06, relaxed": 1.09}, {"member": "cell 3, site 111", "r²SCAN": 1.18, "HSE06": 1.06, "DD-PBE0": 0.78, "HSE06, relaxed": 1.03}, {"member": "cell 3, site 118", "HSE06": 0.81, "DD-PBE0": 0.52, "HISS": 0.47, "HSE06, relaxed": 0.78}, {"member": "cell 3, site 128", "r²SCAN": 0.95, "DD-PBE0": 0.63, "HISS": 0.6}, {"member": "cell 4, site 104", "r²SCAN": 1.37, "HSE06": 1.29, "DD-PBE0": 1.0, "HISS": 1.06, "HSE06, relaxed": 1.25}, {"member": "cell 4, site 81", "r²SCAN": 0.71, "HSE06": 0.61, "DD-PBE0": 0.32, "HISS": 0.22, "HSE06, relaxed": 0.58}, {"member": "cell 4, site 86", "r²SCAN": 0.87, "HSE06": 0.76, "DD-PBE0": 0.47, "HISS": 0.42}, {"member": "cell 5, site 75", "r²SCAN": 0.88, "DD-PBE0": 0.5, "HISS": 0.46, "HSE06, relaxed": 0.75}, {"member": "cell 5, site 77", "DD-PBE0": 0.5, "HISS": 0.45, "HSE06, relaxed": 0.74}, {"member": "cell 5, site 91", "DD-PBE0": 0.51, "HISS": 0.45, "HSE06, relaxed": 0.75}, {"member": "cell 6, site 62", "r²SCAN": 1.12, "HSE06": 0.99, "DD-PBE0": 0.7, "HISS": 0.65}, {"member": "cell 6, site 74", "r²SCAN": 0.99, "HSE06": 0.83, "DD-PBE0": 0.55, "HISS": 0.4}, {"member": "cell 6, site 84", "r²SCAN": 1.16, "HSE06": 1.1, "DD-PBE0": 0.82, "HISS": 0.76, "HSE06, relaxed": 1.09}]}, {"quantity": "the formation energy at charge −1 with H⁻ alone, in eV", "methods_and_checks": ["Plane-wave PAW DFT, in periodic amorphous cells of 52 to 72 metal atoms that a learned potential quenched and r²SCAN relaxed. r²SCAN found the structures, and the hybrids are single points there. DD-PBE0 has 1/ε∞ of exact exchange, and HISS is a double range-separated hybrid. \"HSE06, relaxed\" is no single point, but has each structure converged again in HSE06. At each charge DFT relaxed starting structures about the site, and for a full shell that stayed there a learned potential proposed more. The lowest form at the site was taken, which needn't be the lowest in the cell. Where hops were searched, it then settled, step by step, into any lower minimum that it reaches with its electrons kept, either over less than 0.2 eV or, if that minimum is no hop away, by a way no higher than its lowest hop. Values are for the settled form unless they say otherwise. No search was made for single electrons on one or two Ti ions, which r²SCAN may not hold. H was searched throughout one sphere, of radius 3.5 Å about an O, so its forms lie at different places. At +1 it's a hydroxyl. At −1 it was searched as H⁻ on metal, and separately as a hydroxyl beside two electrons that metals trap within 4.2 Å of the H, and a level takes the lower of those in each method unless it says otherwise. That second search mostly began by drawing two metals together as the O between them made way, or by making room for a lone pair on any Sn, Sb or Ge. It had no learned potential, hops or settling, so how fast its form arises is unknown, and charge 0 wasn't started from it. A formation energy has the Fermi level at the conduction edge, counts O from ½O₂ and H from ½H₂ at rest, and has Kumagai and Oba's correction for a charge's images. A level (q/q′) is the Fermi level at which those charges tie. Levels are counted from the same method's conduction edge in the perfect cell, with its atoms at rest, so a negative one is in the gap and a positive one in the band. A site that has no such form, as one that traps nothing, has no value. A random sample of defects was repeated, across some tens of amorphous oxides of In or Sn with various other cations. From each method's conduction edge, 136 levels lay on average 0.53 eV higher in r²SCAN than in the RPA with G₀W₀'s edge, and 0.38 higher in HSE06 (20 and 14% of G₀W₀'s gap). DD-PBE0's and HISS's differed from the RPA's by 2 and 4% of it (root mean squares), though their gaps are 19 and 23% wider. None of those was a one-electron level, or that of a hydroxyl's own search. Shallow forms may ionise in a larger cell. Nothing that this method gives for defects in this film has been checked against measurements. Against six measured amorphous oxides with Sn or Mg, HSE06's gaps were on average 31% too narrow, and HISS's and DD-PBE0's 12 and 15% off (root mean squares). What follows is of the same method in oxides of In, Ga and Zn alone. We found no measured thermodynamic level or formation energy of this defect in an amorphous film, so those and their trends with composition are unchecked. r²SCAN and HSE06 make H a shallow donor in crystalline ZnO, In₂O₃ and β-Ga₂O₃, as H or muonium is observed to be, while DD-PBE0 and HISS put its (+1/−1) level 0.3 eV under β-Ga₂O₃'s conduction edge. In dense amorphous InGaZnO₄ each method makes the lowest H⁺ stabler than the lowest H⁻ up to the conduction edge, in all eight cells, and in HSE06 no neutral atom was stable at any of 58 sites, as measured carriers and muons imply. A hydroxyl beside two trapped electrons, which was searched after that check, is stabler than the cell's lowest H⁺ at the edge in one of them in DD-PBE0 and HISS, and in none in r²SCAN or HSE06. With no bar set, H⁻'s filled level there (at the 50 or so sites where it stood out from the valence band) was on average 27% shallower in HSE06 than a measured state that grows with H but may be OH's, and 3 to 6% deeper in HISS and DD-PBE0. Five of hydrogen's harmonic wavenumbers in crystalline ZnO and In₂O₃ were 5.3% from measured ones in r²SCAN (root mean square, with the stretches' anharmonicity taken out), which just misses our bar of 5%. HSE06's gap of amorphous InGaZnO₄ is 21% under measured ones, and DD-PBE0's and HISS's are 8 to 9% over."], "members": [{"member": "cell 1, site 154", "note": "Its own metals are In2.", "r²SCAN": 0.74, "HSE06": 0.64, "DD-PBE0": 0.35, "HISS": 0.27, "HSE06, relaxed": 0.59}, {"member": "cell 1, site 86", "note": "Its own metals are In.", "r²SCAN": 1.33, "HSE06": 1.07, "HISS": 0.6, "HSE06, relaxed": 1.03}, {"member": "cell 1, site 99", "note": "Its own metals are Ti2.", "r²SCAN": 1.28, "HSE06": 1.16, "DD-PBE0": 0.87, "HISS": 0.75, "HSE06, relaxed": 1.13}, {"member": "cell 2, site 141", "note": "Its own metals are In3.", "r²SCAN": 1.03, "HSE06": 0.74, "DD-PBE0": 0.46, "HISS": 0.27, "HSE06, relaxed": 0.72}, {"member": "cell 2, site 64", "note": "Its own metals are In2.", "r²SCAN": 1.56, "HSE06": 1.38, "DD-PBE0": 1.1, "HISS": 1.04, "HSE06, relaxed": 1.32}, {"member": "cell 2, site 94", "note": "Its own metals are In2.", "r²SCAN": 1.65, "HSE06": 1.42, "DD-PBE0": 1.14, "HISS": 0.98, "HSE06, relaxed": 1.39}, {"member": "cell 3, site 111", "note": "Its own metals are In2.", "r²SCAN": 1.65, "HSE06": 1.5, "DD-PBE0": 1.21, "HISS": 1.14, "HSE06, relaxed": 1.47}, {"member": "cell 3, site 118", "note": "Its own metals are Ti.", "r²SCAN": 1.33, "HSE06": 1.18, "HISS": 0.76, "HSE06, relaxed": 1.14}, {"member": "cell 3, site 128", "note": "Its own metals are In2.", "r²SCAN": 0.8, "HSE06": 0.77, "DD-PBE0": 0.48, "HISS": 0.43, "HSE06, relaxed": 0.75}, {"member": "cell 4, site 104", "note": "Its own metals are In2.", "r²SCAN": 1.61, "HSE06": 1.57, "DD-PBE0": 1.27, "HISS": 1.33, "HSE06, relaxed": 1.53}, {"member": "cell 4, site 81", "note": "Its own metals are In.", "r²SCAN": 1.26, "HSE06": 1.13, "DD-PBE0": 0.85, "HISS": 0.68, "HSE06, relaxed": 1.14}, {"member": "cell 4, site 86", "note": "Its own metals are In2.", "r²SCAN": 1.08, "HSE06": 0.98, "DD-PBE0": 0.69, "HISS": 0.63, "HSE06, relaxed": 0.96}, {"member": "cell 5, site 75", "note": "Its own metals are In2.", "r²SCAN": 1.2, "HSE06": 1.12, "DD-PBE0": 0.83, "HISS": 0.76, "HSE06, relaxed": 1.07}, {"member": "cell 5, site 77", "note": "Its own metals are In2.", "r²SCAN": 0.92, "HSE06": 0.82, "DD-PBE0": 0.53, "HISS": 0.42, "HSE06, relaxed": 0.77}, {"member": "cell 5, site 91", "note": "Its own metals are In2.", "r²SCAN": 0.92, "HSE06": 0.82, "DD-PBE0": 0.53, "HISS": 0.43, "HSE06, relaxed": 0.78}, {"member": "cell 6, site 62", "note": "Its own metals are In2.", "r²SCAN": 1.25, "HSE06": 1.11, "DD-PBE0": 0.82, "HISS": 0.77, "HSE06, relaxed": 1.1}, {"member": "cell 6, site 74", "note": "Its own metals are In2.", "r²SCAN": 0.9, "HSE06": 0.76, "DD-PBE0": 0.47, "HISS": 0.31}, {"member": "cell 6, site 84", "note": "Its own metals are In2.", "r²SCAN": 1.46, "HSE06": 1.35, "DD-PBE0": 1.07, "HISS": 0.95, "HSE06, relaxed": 1.33}]}, {"quantity": "the energy at charge −1 of the hydroxyl beside trapped electrons, over H⁻'s, in eV", "methods_and_checks": ["Plane-wave PAW DFT, in periodic amorphous cells of 52 to 72 metal atoms that a learned potential quenched and r²SCAN relaxed. r²SCAN found the structures, and the hybrids are single points there. DD-PBE0 has 1/ε∞ of exact exchange, and HISS is a double range-separated hybrid. \"HSE06, relaxed\" is no single point, but has each structure converged again in HSE06. At each charge DFT relaxed starting structures about the site, and for a full shell that stayed there a learned potential proposed more. The lowest form at the site was taken, which needn't be the lowest in the cell. Where hops were searched, it then settled, step by step, into any lower minimum that it reaches with its electrons kept, either over less than 0.2 eV or, if that minimum is no hop away, by a way no higher than its lowest hop. Values are for the settled form unless they say otherwise. No search was made for single electrons on one or two Ti ions, which r²SCAN may not hold. H was searched throughout one sphere, of radius 3.5 Å about an O, so its forms lie at different places. At +1 it's a hydroxyl. At −1 it was searched as H⁻ on metal, and separately as a hydroxyl beside two electrons that metals trap within 4.2 Å of the H, and a level takes the lower of those in each method unless it says otherwise. That second search mostly began by drawing two metals together as the O between them made way, or by making room for a lone pair on any Sn, Sb or Ge. It had no learned potential, hops or settling, so how fast its form arises is unknown, and charge 0 wasn't started from it. A formation energy has the Fermi level at the conduction edge, counts O from ½O₂ and H from ½H₂ at rest, and has Kumagai and Oba's correction for a charge's images. A level (q/q′) is the Fermi level at which those charges tie. Levels are counted from the same method's conduction edge in the perfect cell, with its atoms at rest, so a negative one is in the gap and a positive one in the band. A site that has no such form, as one that traps nothing, has no value. A random sample of defects was repeated, across some tens of amorphous oxides of In or Sn with various other cations. From each method's conduction edge, 136 levels lay on average 0.53 eV higher in r²SCAN than in the RPA with G₀W₀'s edge, and 0.38 higher in HSE06 (20 and 14% of G₀W₀'s gap). DD-PBE0's and HISS's differed from the RPA's by 2 and 4% of it (root mean squares), though their gaps are 19 and 23% wider. None of those was a one-electron level, or that of a hydroxyl's own search. Shallow forms may ionise in a larger cell. Nothing that this method gives for defects in this film has been checked against measurements. Against six measured amorphous oxides with Sn or Mg, HSE06's gaps were on average 31% too narrow, and HISS's and DD-PBE0's 12 and 15% off (root mean squares). What follows is of the same method in oxides of In, Ga and Zn alone. We found no measured thermodynamic level or formation energy of this defect in an amorphous film, so those and their trends with composition are unchecked. r²SCAN and HSE06 make H a shallow donor in crystalline ZnO, In₂O₃ and β-Ga₂O₃, as H or muonium is observed to be, while DD-PBE0 and HISS put its (+1/−1) level 0.3 eV under β-Ga₂O₃'s conduction edge. In dense amorphous InGaZnO₄ each method makes the lowest H⁺ stabler than the lowest H⁻ up to the conduction edge, in all eight cells, and in HSE06 no neutral atom was stable at any of 58 sites, as measured carriers and muons imply. A hydroxyl beside two trapped electrons, which was searched after that check, is stabler than the cell's lowest H⁺ at the edge in one of them in DD-PBE0 and HISS, and in none in r²SCAN or HSE06. With no bar set, H⁻'s filled level there (at the 50 or so sites where it stood out from the valence band) was on average 27% shallower in HSE06 than a measured state that grows with H but may be OH's, and 3 to 6% deeper in HISS and DD-PBE0. Five of hydrogen's harmonic wavenumbers in crystalline ZnO and In₂O₃ were 5.3% from measured ones in r²SCAN (root mean square, with the stretches' anharmonicity taken out), which just misses our bar of 5%. HSE06's gap of amorphous InGaZnO₄ is 21% under measured ones, and DD-PBE0's and HISS's are 8 to 9% over."], "members": [{"member": "cell 1, site 154", "r²SCAN": -1.09, "HSE06": -0.92, "DD-PBE0": -0.95, "HISS": -0.54}, {"member": "cell 1, site 86", "r²SCAN": -0.53, "HSE06": -0.68, "DD-PBE0": -0.68, "HISS": -0.59, "HSE06, relaxed": -0.68}, {"member": "cell 1, site 99", "r²SCAN": -1.53, "HSE06": -1.67, "DD-PBE0": -1.66, "HISS": -1.54, "HSE06, relaxed": -1.67}, {"member": "cell 2, site 141", "note": "Its trapped form is shallow in r²SCAN.", "r²SCAN": -0.42, "HSE06": -0.39, "DD-PBE0": -0.39, "HISS": -0.15, "HSE06, relaxed": -0.43}, {"member": "cell 2, site 64", "HSE06": -0.94, "DD-PBE0": -0.95, "HISS": -0.72}, {"member": "cell 2, site 94", "r²SCAN": -1.26, "HSE06": -1.34, "DD-PBE0": -1.36, "HISS": -1.3}, {"member": "cell 3, site 111", "r²SCAN": -1.26, "HSE06": -1.29, "DD-PBE0": -1.29, "HISS": -1.14, "HSE06, relaxed": -1.3}, {"member": "cell 3, site 118", "r²SCAN": -0.85, "HISS": -0.74}, {"member": "cell 3, site 128", "r²SCAN": -0.69, "HSE06": -0.84, "DD-PBE0": -0.83, "HISS": -0.71, "HSE06, relaxed": -0.83}, {"member": "cell 4, site 104", "note": "Its trapped form is shallow in r²SCAN.", "r²SCAN": -0.37, "HSE06": -0.51, "DD-PBE0": -0.48, "HISS": -0.37, "HSE06, relaxed": -0.52}, {"member": "cell 4, site 81", "r²SCAN": -0.04, "HSE06": -0.09, "DD-PBE0": -0.1, "HISS": 0.12, "HSE06, relaxed": -0.1}, {"member": "cell 4, site 86", "r²SCAN": -0.86, "HSE06": -0.76, "DD-PBE0": -0.78, "HISS": -0.42, "HSE06, relaxed": -0.75}, {"member": "cell 5, site 75", "r²SCAN": -0.76, "HSE06": -0.82, "DD-PBE0": -0.83, "HISS": -0.7, "HSE06, relaxed": -0.81}, {"member": "cell 5, site 77", "r²SCAN": -0.72, "HSE06": -0.69, "DD-PBE0": -0.71, "HISS": -0.52, "HSE06, relaxed": -0.66}, {"member": "cell 5, site 91", "r²SCAN": 0.28, "HSE06": 0.31, "DD-PBE0": 0.3, "HISS": 0.57, "HSE06, relaxed": 0.29}, {"member": "cell 6, site 62", "r²SCAN": -1.2, "HSE06": -1.27, "DD-PBE0": -1.27, "HISS": -1.24, "HSE06, relaxed": -1.27}, {"member": "cell 6, site 74", "r²SCAN": 0.2, "HSE06": -0.09, "DD-PBE0": -0.09, "HISS": -0.1, "HSE06, relaxed": -0.11}, {"member": "cell 6, site 84", "r²SCAN": -0.63, "HSE06": -0.68, "DD-PBE0": -0.7, "HISS": -0.5, "HSE06, relaxed": -0.69}]}, {"quantity": "the barrier of the lowest hop found at charge +1 (the proton moves to another O), in eV", "methods_and_checks": ["Plane-wave PAW DFT, in periodic amorphous cells of 52 to 72 metal atoms that a learned potential quenched and r²SCAN relaxed. r²SCAN found the structures, and the hybrids are single points there. DD-PBE0 has 1/ε∞ of exact exchange, and HISS is a double range-separated hybrid. \"HSE06, relaxed\" is no single point, but has each structure converged again in HSE06. At each charge DFT relaxed starting structures about the site, and for a full shell that stayed there a learned potential proposed more. The lowest form at the site was taken, which needn't be the lowest in the cell. Where hops were searched, it then settled, step by step, into any lower minimum that it reaches with its electrons kept, either over less than 0.2 eV or, if that minimum is no hop away, by a way no higher than its lowest hop. Values are for the settled form unless they say otherwise. No search was made for single electrons on one or two Ti ions, which r²SCAN may not hold. H was searched throughout one sphere, of radius 3.5 Å about an O, so its forms lie at different places. At +1 it's a hydroxyl. At −1 it was searched as H⁻ on metal, and separately as a hydroxyl beside two electrons that metals trap within 4.2 Å of the H, and a level takes the lower of those in each method unless it says otherwise. That second search mostly began by drawing two metals together as the O between them made way, or by making room for a lone pair on any Sn, Sb or Ge. It had no learned potential, hops or settling, so how fast its form arises is unknown, and charge 0 wasn't started from it. A hop moves an O or H by over 1.5 Å to another site, or changes what an H is bonded to. It keeps any trapped electrons at every minimum and saddle on its way, and in r²SCAN has a barrier back of at least 0.15 eV. Its barrier is r²SCAN's highest saddle over the start, with no zero-point energy or correction for images. Where it has several, those within 0.1 eV of that one were tested too, and some lower ones, as where its prefactor is large. Its rate adds the waiting time over any of them that lengthens the wait by a quarter or more in some method. An untested one may still be the slowest. A rate is along that one way, and counts no time in any minimum but the start. A hop's end may fall further. A single hop may be undone, so these aren't the activation energies of diffusion. A hop is a site's lowest of its sort in r²SCAN, even where the defect would sooner ionise. A site has no value where none of that sort was converged, and may have none where its search suggests a lower one, so those that have one needn't be typical. Nor has it one in a method in which the hop is shallow, with a filled level at its start or a counted saddle over the conduction edge or within 0.3 eV of it. A random sample of defects was repeated, across some tens of amorphous oxides of In or Sn with various other cations. Against the RPA at the same structures, 227 barriers differed by 14% of their mean in r²SCAN, 8% in HSE06, 7% in DD-PBE0 and 18% in HISS (root mean squares). On average r²SCAN's were 7% lower, and HISS's 7% higher. The following tests are of the same methods in amorphous In–Ga–Zn oxides, and not in this film. Converged again in cells eight times as large, in r²SCAN at the lower cutoff, 61 barriers moved by 0.10 eV (root mean square; 12% of their mean), and most where the defect rearranges the film widely. Nine more had saddles whose filled level lay over r²SCAN's conduction edge or within 0.3 eV of it, and at least four of those ionised. Even with their electrons kept at the defect, the nine fell by 25% on average (17% in HSE06 at those structures), and two by over 75%. Nothing that this method gives for defects in this film has been checked against measurements. Against six measured amorphous oxides with Sn or Mg, HSE06's gaps were on average 31% too narrow, and HISS's and DD-PBE0's 12 and 15% off (root mean squares). What follows is of the same method in oxides of In, Ga and Zn alone. We found no measurement of single hops in a film, or of H⁻'s, so only H⁺'s long-range diffusion was tested. For H⁺ in crystalline In₂O₃, HSE06's diffusivity at 450 °C was 6 times the measured one, within our bar of 30 times, but its activation energy was 44% (0.21 eV) too high, which misses our bar of 25%. In amorphous InGaZnO₄, HSE06's diffusivity (a geometric mean of eight cells) was off from four measured ones by a factor of 12 (from the logarithms' root mean square), within the bar of 30, being about 12 times too low at 100 °C and 19 times too high at 400. Its activation energy was 54% (0.44 eV) over the slope through those four, which misses the bar of 25%, and the other methods' were 46 to 68% over. The search was widened after the first comparison, in which HSE06 had a factor of 14 and 61%. The four are from one study, by way of a later paper's figure, of films rich in H whose ratio we took to be 1:1:1, and don't lie on one line: deuterium's slope up to 200 °C is 0.89 eV, and H's from 300 °C is 1.29. In crystalline ZnO, where we set no bar as measured slopes disagree, HSE06's diffusivity at 300 °C was about 85 times two measured ones, which traps may lower. Models of films' anneals and transistors' drift that were built on like calculations have missed their tests against measurements."], "members": [{"member": "cell 1, site 154", "note": "Its own metals are In3.", "r²SCAN": 0.92, "HSE06": 0.86, "DD-PBE0": 0.87, "HSE06, relaxed": 0.87}, {"member": "cell 1, site 86", "note": "Its own metals are In3.", "r²SCAN": 0.77, "HSE06": 0.84, "DD-PBE0": 0.84, "HISS": 0.95, "HSE06, relaxed": 0.84}, {"member": "cell 1, site 99", "note": "Its own metals are In3.", "r²SCAN": 0.56, "HSE06": 0.63, "DD-PBE0": 0.63, "HISS": 0.68, "HSE06, relaxed": 0.7}, {"member": "cell 2, site 141", "note": "Its own metals are In3.", "r²SCAN": 1.39, "HSE06": 1.55, "DD-PBE0": 1.54, "HISS": 1.75, "HSE06, relaxed": 1.57}, {"member": "cell 2, site 64", "note": "Its own metals are In2Ti.", "r²SCAN": 0.57, "HSE06": 0.65, "DD-PBE0": 0.65, "HISS": 0.78, "HSE06, relaxed": 0.65}, {"member": "cell 2, site 94", "note": "Its own metals are In3.", "r²SCAN": 0.76, "HSE06": 0.83, "DD-PBE0": 0.83, "HISS": 0.94, "HSE06, relaxed": 0.82}, {"member": "cell 3, site 111", "note": "Its own metals are In3.", "HSE06": 1.01, "DD-PBE0": 1.0, "HISS": 1.13, "HSE06, relaxed": 1.0}, {"member": "cell 3, site 118", "note": "Its own metals are InTi2.", "r²SCAN": 0.53, "HSE06": 0.6, "DD-PBE0": 0.6, "HISS": 0.66, "HSE06, relaxed": 0.6}, {"member": "cell 3, site 128", "note": "Its own metals are InTi.", "r²SCAN": 0.39, "HSE06": 0.48, "DD-PBE0": 0.48, "HISS": 0.6, "HSE06, relaxed": 0.47}, {"member": "cell 4, site 81", "note": "Its own metals are In3.", "r²SCAN": 0.31, "HSE06": 0.43, "DD-PBE0": 0.43, "HISS": 0.56, "HSE06, relaxed": 0.43}, {"member": "cell 4, site 86", "note": "Its own metals are In3.", "r²SCAN": 0.18, "HSE06": 0.21, "DD-PBE0": 0.21, "HISS": 0.28, "HSE06, relaxed": 0.22}, {"member": "cell 5, site 75", "note": "Its own metals are In3.", "r²SCAN": 0.45, "HSE06": 0.52, "DD-PBE0": 0.52, "HISS": 0.64, "HSE06, relaxed": 0.52}, {"member": "cell 5, site 77", "note": "Its own metals are In2.", "r²SCAN": 0.99, "HSE06": 1.03, "DD-PBE0": 1.03, "HISS": 1.12}, {"member": "cell 5, site 91", "note": "Its own metals are In2.", "r²SCAN": 0.99, "HSE06": 1.04, "DD-PBE0": 1.03, "HISS": 1.13}, {"member": "cell 6, site 62", "note": "Its own metals are InTi.", "r²SCAN": 0.77, "HSE06": 0.74, "DD-PBE0": 0.74}, {"member": "cell 6, site 74", "note": "Its own metals are In3.", "r²SCAN": 1.03, "HSE06": 1.06, "DD-PBE0": 1.06, "HISS": 1.08, "HSE06, relaxed": 1.06}, {"member": "cell 6, site 84", "note": "Its own metals are In2Ti.", "r²SCAN": 0.7, "HSE06": 0.78, "DD-PBE0": 0.78, "HISS": 0.88, "HSE06, relaxed": 0.82}]}, {"quantity": "the barrier of the lowest hop found at charge −1 (from H on metal to a hydroxyl), in eV", "methods_and_checks": ["Plane-wave PAW DFT, in periodic amorphous cells of 52 to 72 metal atoms that a learned potential quenched and r²SCAN relaxed. r²SCAN found the structures, and the hybrids are single points there. DD-PBE0 has 1/ε∞ of exact exchange, and HISS is a double range-separated hybrid. \"HSE06, relaxed\" is no single point, but has each structure converged again in HSE06. At each charge DFT relaxed starting structures about the site, and for a full shell that stayed there a learned potential proposed more. The lowest form at the site was taken, which needn't be the lowest in the cell. Where hops were searched, it then settled, step by step, into any lower minimum that it reaches with its electrons kept, either over less than 0.2 eV or, if that minimum is no hop away, by a way no higher than its lowest hop. Values are for the settled form unless they say otherwise. No search was made for single electrons on one or two Ti ions, which r²SCAN may not hold. H was searched throughout one sphere, of radius 3.5 Å about an O, so its forms lie at different places. At +1 it's a hydroxyl. At −1 it was searched as H⁻ on metal, and separately as a hydroxyl beside two electrons that metals trap within 4.2 Å of the H, and a level takes the lower of those in each method unless it says otherwise. That second search mostly began by drawing two metals together as the O between them made way, or by making room for a lone pair on any Sn, Sb or Ge. It had no learned potential, hops or settling, so how fast its form arises is unknown, and charge 0 wasn't started from it. A hop moves an O or H by over 1.5 Å to another site, or changes what an H is bonded to. It keeps any trapped electrons at every minimum and saddle on its way, and in r²SCAN has a barrier back of at least 0.15 eV. Its barrier is r²SCAN's highest saddle over the start, with no zero-point energy or correction for images. Where it has several, those within 0.1 eV of that one were tested too, and some lower ones, as where its prefactor is large. Its rate adds the waiting time over any of them that lengthens the wait by a quarter or more in some method. An untested one may still be the slowest. A rate is along that one way, and counts no time in any minimum but the start. A hop's end may fall further. A single hop may be undone, so these aren't the activation energies of diffusion. A hop is a site's lowest of its sort in r²SCAN, even where the defect would sooner ionise. A site has no value where none of that sort was converged, and may have none where its search suggests a lower one, so those that have one needn't be typical. Nor has it one in a method in which the hop is shallow, with a filled level at its start or a counted saddle over the conduction edge or within 0.3 eV of it. A random sample of defects was repeated, across some tens of amorphous oxides of In or Sn with various other cations. Against the RPA at the same structures, 227 barriers differed by 14% of their mean in r²SCAN, 8% in HSE06, 7% in DD-PBE0 and 18% in HISS (root mean squares). On average r²SCAN's were 7% lower, and HISS's 7% higher. The following tests are of the same methods in amorphous In–Ga–Zn oxides, and not in this film. Converged again in cells eight times as large, in r²SCAN at the lower cutoff, 61 barriers moved by 0.10 eV (root mean square; 12% of their mean), and most where the defect rearranges the film widely. Nine more had saddles whose filled level lay over r²SCAN's conduction edge or within 0.3 eV of it, and at least four of those ionised. Even with their electrons kept at the defect, the nine fell by 25% on average (17% in HSE06 at those structures), and two by over 75%. Nothing that this method gives for defects in this film has been checked against measurements. Against six measured amorphous oxides with Sn or Mg, HSE06's gaps were on average 31% too narrow, and HISS's and DD-PBE0's 12 and 15% off (root mean squares). What follows is of the same method in oxides of In, Ga and Zn alone. We found no measurement of single hops in a film, or of H⁻'s, so only H⁺'s long-range diffusion was tested. For H⁺ in crystalline In₂O₃, HSE06's diffusivity at 450 °C was 6 times the measured one, within our bar of 30 times, but its activation energy was 44% (0.21 eV) too high, which misses our bar of 25%. In amorphous InGaZnO₄, HSE06's diffusivity (a geometric mean of eight cells) was off from four measured ones by a factor of 12 (from the logarithms' root mean square), within the bar of 30, being about 12 times too low at 100 °C and 19 times too high at 400. Its activation energy was 54% (0.44 eV) over the slope through those four, which misses the bar of 25%, and the other methods' were 46 to 68% over. The search was widened after the first comparison, in which HSE06 had a factor of 14 and 61%. The four are from one study, by way of a later paper's figure, of films rich in H whose ratio we took to be 1:1:1, and don't lie on one line: deuterium's slope up to 200 °C is 0.89 eV, and H's from 300 °C is 1.29. In crystalline ZnO, where we set no bar as measured slopes disagree, HSE06's diffusivity at 300 °C was about 85 times two measured ones, which traps may lower. Models of films' anneals and transistors' drift that were built on like calculations have missed their tests against measurements."], "members": [{"member": "cell 1, site 154", "note": "Its own metals are In2.", "r²SCAN": 0.67, "HSE06": 0.7, "DD-PBE0": 0.7, "HISS": 0.85, "HSE06, relaxed": 0.71}, {"member": "cell 2, site 141", "note": "Its own metals are In3.", "r²SCAN": 1.54, "HSE06": 1.73, "DD-PBE0": 1.71, "HISS": 1.91, "HSE06, relaxed": 1.68}, {"member": "cell 3, site 128", "note": "Its own metals are In2.", "r²SCAN": 1.11, "HSE06": 1.07, "DD-PBE0": 1.08, "HISS": 1.27, "HSE06, relaxed": 1.07}, {"member": "cell 4, site 81", "note": "Its own metals are In.", "r²SCAN": 0.64, "HSE06": 0.67, "DD-PBE0": 0.67, "HISS": 0.83, "HSE06, relaxed": 0.67}, {"member": "cell 5, site 77", "note": "Its own metals are In2.", "r²SCAN": 0.8, "HSE06": 0.88, "DD-PBE0": 0.87, "HISS": 1.1, "HSE06, relaxed": 0.87}, {"member": "cell 5, site 91", "note": "Its own metals are In2.", "r²SCAN": 0.8, "HSE06": 0.87, "DD-PBE0": 0.86, "HISS": 1.08, "HSE06, relaxed": 0.87}, {"member": "cell 6, site 62", "note": "Its own metals are In2.", "HSE06": 2.08, "DD-PBE0": 2.09, "HISS": 2.33, "HSE06, relaxed": 2.08}], "agreement": {"margin": 0.05, "all methods": {"on_each_member's_sign": {"agree": 7, "disagree": 0}, "on_each_pair's_order": {"agree": 19, "disagree": 0, "too_close_to_tell": 2}}, "DD-PBE0 against HSE06": {"on_each_member's_sign": {"agree": 7, "disagree": 0}, "on_each_pair's_order": {"agree": 19, "disagree": 0, "too_close_to_tell": 2}, "mean_difference": -0.00286, "mean_absolute_difference_as_percent_of_the_mean_size": 0.7, "mean_absolute_difference_in_changes_between_members_as_percent_of_their_mean_size": 2.2}, "HISS against HSE06": {"on_each_member's_sign": {"agree": 7, "disagree": 0}, "on_each_pair's_order": {"agree": 19, "disagree": 0, "too_close_to_tell": 2}, "mean_difference": 0.196, "mean_absolute_difference_as_percent_of_the_mean_size": 17.1, "mean_absolute_difference_in_changes_between_members_as_percent_of_their_mean_size": 6.9}, "HSE06, relaxed against HSE06": {"on_each_member's_sign": {"agree": 7, "disagree": 0}, "on_each_pair's_order": {"agree": 19, "disagree": 0, "too_close_to_tell": 2}, "mean_difference": -0.00714, "mean_absolute_difference_as_percent_of_the_mean_size": 0.9, "mean_absolute_difference_in_changes_between_members_as_percent_of_their_mean_size": 3.1}, "r²SCAN against HSE06": {"on_each_member's_sign": {"agree": 6, "disagree": 0}, "on_each_pair's_order": {"agree": 13, "disagree": 0, "too_close_to_tell": 2}, "mean_difference": -0.06, "mean_absolute_difference_as_percent_of_the_mean_size": 7.4, "mean_absolute_difference_in_changes_between_members_as_percent_of_their_mean_size": 20.9}}}, {"quantity": "the barrier of the lowest hop found at charge −1 (H moves among the metals), in eV", "methods_and_checks": ["Plane-wave PAW DFT, in periodic amorphous cells of 52 to 72 metal atoms that a learned potential quenched and r²SCAN relaxed. r²SCAN found the structures, and the hybrids are single points there. DD-PBE0 has 1/ε∞ of exact exchange, and HISS is a double range-separated hybrid. \"HSE06, relaxed\" is no single point, but has each structure converged again in HSE06. At each charge DFT relaxed starting structures about the site, and for a full shell that stayed there a learned potential proposed more. The lowest form at the site was taken, which needn't be the lowest in the cell. Where hops were searched, it then settled, step by step, into any lower minimum that it reaches with its electrons kept, either over less than 0.2 eV or, if that minimum is no hop away, by a way no higher than its lowest hop. Values are for the settled form unless they say otherwise. No search was made for single electrons on one or two Ti ions, which r²SCAN may not hold. H was searched throughout one sphere, of radius 3.5 Å about an O, so its forms lie at different places. At +1 it's a hydroxyl. At −1 it was searched as H⁻ on metal, and separately as a hydroxyl beside two electrons that metals trap within 4.2 Å of the H, and a level takes the lower of those in each method unless it says otherwise. That second search mostly began by drawing two metals together as the O between them made way, or by making room for a lone pair on any Sn, Sb or Ge. It had no learned potential, hops or settling, so how fast its form arises is unknown, and charge 0 wasn't started from it. A hop moves an O or H by over 1.5 Å to another site, or changes what an H is bonded to. It keeps any trapped electrons at every minimum and saddle on its way, and in r²SCAN has a barrier back of at least 0.15 eV. Its barrier is r²SCAN's highest saddle over the start, with no zero-point energy or correction for images. Where it has several, those within 0.1 eV of that one were tested too, and some lower ones, as where its prefactor is large. Its rate adds the waiting time over any of them that lengthens the wait by a quarter or more in some method. An untested one may still be the slowest. A rate is along that one way, and counts no time in any minimum but the start. A hop's end may fall further. A single hop may be undone, so these aren't the activation energies of diffusion. A hop is a site's lowest of its sort in r²SCAN, even where the defect would sooner ionise. A site has no value where none of that sort was converged, and may have none where its search suggests a lower one, so those that have one needn't be typical. Nor has it one in a method in which the hop is shallow, with a filled level at its start or a counted saddle over the conduction edge or within 0.3 eV of it. A random sample of defects was repeated, across some tens of amorphous oxides of In or Sn with various other cations. Against the RPA at the same structures, 227 barriers differed by 14% of their mean in r²SCAN, 8% in HSE06, 7% in DD-PBE0 and 18% in HISS (root mean squares). On average r²SCAN's were 7% lower, and HISS's 7% higher. The following tests are of the same methods in amorphous In–Ga–Zn oxides, and not in this film. Converged again in cells eight times as large, in r²SCAN at the lower cutoff, 61 barriers moved by 0.10 eV (root mean square; 12% of their mean), and most where the defect rearranges the film widely. Nine more had saddles whose filled level lay over r²SCAN's conduction edge or within 0.3 eV of it, and at least four of those ionised. Even with their electrons kept at the defect, the nine fell by 25% on average (17% in HSE06 at those structures), and two by over 75%. Nothing that this method gives for defects in this film has been checked against measurements. Against six measured amorphous oxides with Sn or Mg, HSE06's gaps were on average 31% too narrow, and HISS's and DD-PBE0's 12 and 15% off (root mean squares). What follows is of the same method in oxides of In, Ga and Zn alone. We found no measurement of single hops in a film, or of H⁻'s, so only H⁺'s long-range diffusion was tested. For H⁺ in crystalline In₂O₃, HSE06's diffusivity at 450 °C was 6 times the measured one, within our bar of 30 times, but its activation energy was 44% (0.21 eV) too high, which misses our bar of 25%. In amorphous InGaZnO₄, HSE06's diffusivity (a geometric mean of eight cells) was off from four measured ones by a factor of 12 (from the logarithms' root mean square), within the bar of 30, being about 12 times too low at 100 °C and 19 times too high at 400. Its activation energy was 54% (0.44 eV) over the slope through those four, which misses the bar of 25%, and the other methods' were 46 to 68% over. The search was widened after the first comparison, in which HSE06 had a factor of 14 and 61%. The four are from one study, by way of a later paper's figure, of films rich in H whose ratio we took to be 1:1:1, and don't lie on one line: deuterium's slope up to 200 °C is 0.89 eV, and H's from 300 °C is 1.29. In crystalline ZnO, where we set no bar as measured slopes disagree, HSE06's diffusivity at 300 °C was about 85 times two measured ones, which traps may lower. Models of films' anneals and transistors' drift that were built on like calculations have missed their tests against measurements."], "members": [{"member": "cell 1, site 154", "note": "Its own metals are In2.", "r²SCAN": 1.25, "HSE06": 1.21, "DD-PBE0": 1.21, "HISS": 1.23, "HSE06, relaxed": 1.24}, {"member": "cell 1, site 86", "note": "Its own metals are In.", "r²SCAN": 0.26, "HSE06": 0.35, "DD-PBE0": 0.34, "HISS": 0.45, "HSE06, relaxed": 0.3}, {"member": "cell 1, site 99", "note": "Its own metals are Ti2.", "r²SCAN": 0.31, "HSE06": 0.44, "DD-PBE0": 0.43, "HISS": 0.58, "HSE06, relaxed": 0.41}, {"member": "cell 2, site 64", "note": "Its own metals are In2.", "r²SCAN": 0.2, "HSE06": 0.27, "DD-PBE0": 0.26, "HSE06, relaxed": 0.3}, {"member": "cell 2, site 94", "note": "Its own metals are In2.", "r²SCAN": 0.34, "HSE06": 0.41, "DD-PBE0": 0.4, "HISS": 0.49, "HSE06, relaxed": 0.41}, {"member": "cell 3, site 111", "note": "Its own metals are In2. Its H ends on the same metals.", "r²SCAN": 0.29, "HISS": 0.38, "HSE06, relaxed": 0.34}, {"member": "cell 3, site 118", "note": "Its own metals are Ti.", "r²SCAN": 0.98, "HSE06": 0.86, "DD-PBE0": 0.88, "HISS": 0.85, "HSE06, relaxed": 0.86}, {"member": "cell 3, site 128", "note": "Its own metals are In2.", "r²SCAN": 0.99, "HSE06, relaxed": 0.88}, {"member": "cell 4, site 104", "note": "Its own metals are In2. In r²SCAN it would probably ionise first.", "r²SCAN": 1.1, "HSE06": 1.13, "DD-PBE0": 1.13, "HISS": 1.22, "HSE06, relaxed": 1.13}, {"member": "cell 4, site 81", "note": "Its own metals are In.", "r²SCAN": 0.41, "HSE06": 0.4, "DD-PBE0": 0.4, "HISS": 0.49}, {"member": "cell 4, site 86", "note": "Its own metals are In2.", "r²SCAN": 1.01, "HSE06": 0.93, "DD-PBE0": 0.93, "HISS": 0.86, "HSE06, relaxed": 0.9}, {"member": "cell 5, site 75", "note": "Its own metals are In2. In r²SCAN it would probably ionise first.", "r²SCAN": 0.74, "HSE06": 0.82, "DD-PBE0": 0.81, "HISS": 0.96, "HSE06, relaxed": 0.81}, {"member": "cell 5, site 77", "note": "Its own metals are In2.", "r²SCAN": 0.57, "HSE06": 0.66, "DD-PBE0": 0.65, "HISS": 0.76, "HSE06, relaxed": 0.67}, {"member": "cell 5, site 91", "note": "Its own metals are In2.", "r²SCAN": 0.57, "HSE06": 0.66, "DD-PBE0": 0.65, "HISS": 0.76, "HSE06, relaxed": 0.67}, {"member": "cell 6, site 62", "note": "Its own metals are In2. Its H ends on the same metals.", "HISS": 0.85, "HSE06, relaxed": 0.8}, {"member": "cell 6, site 84", "note": "Its own metals are In2.", "r²SCAN": 0.32, "DD-PBE0": 0.32, "HISS": 0.39, "HSE06, relaxed": 0.31}]}]}